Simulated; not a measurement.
{"formula": "Sc6SbTe2", "space_group": "Pnma", "property": "magnetic moments under pressure", "method": {"name": "r²SCAN, from cells of slightly less and more volume with the shape and atoms relaxed, at 0 K", "program": "dft", "known_error": "In our tests of r²SCAN on three strongly magnetic metals, the net moment's fall with pressure was within 12% of the measured one in two of them, but three times too small in YFe₂, and in 29 crystals whose d ln m/d ln V was 1 or more, another meta-GGA found no magnetic order in half, and typically differed by a factor of two in the rest."}, "notes": ["The values leave out spin–orbit coupling."], "caution": "The crystal's structure or ground state is in some doubt; see the notes after the results.", "structure": {"cell": {"a": 19.947, "b": 4.02, "c": 10.713}, "sites": [["Sc", "4c", 0.0078, 0.25, 0.1052], ["Sc", "4c", 0.1066, 0.25, 0.8399], ["Sc", "4c", 0.162, 0.25, 0.5332], ["Sc", "4c", 0.2736, 0.25, 0.2522], ["Sc", "4c", 0.3629, 0.25, 0.569], ["Sc", "4c", 0.4695, 0.25, 0.8767], ["Sb", "4c", 0.424, 0.25, 0.1442], ["Te", "4c", 0.1254, 0.25, 0.2742], ["Te", "4c", 0.2357, 0.25, 0.9667]], "relaxed_in": "r²SCAN", "starting_structure": "a guess, made by putting other elements into another crystal's structure, and relaxing or resizing it with learned potentials"}, "values": {"log_moment_slope_with_log_volume": 0.51, "hydrostatic_bulk_modulus_GPa": 73.0}, "ground_state": {"method": "r²SCAN", "program": "dft", "energy_above_hull_meV_per_atom": 0, "magnetic_order": "ferromagnetic", "kind_of_order_is_decided_in_this_method": false}, "notes_on_the_results": {"notes": ["With 2% less and more volume (steps of 0.02 in ln V), and the shape and atoms relaxed, in the same magnetic order, the pressure changes by +1.52 and −1.40 GPa, which is a bulk modulus of 73.0 GPa. Each 1% of volume changes a by 0.33%, b by 0.38% and c by 0.30%.", "The integral of the spin density's size, which is 0.08 μB per atom, changes by −1.06% when squeezed and by +0.99% when stretched, so d ln m/d ln V is 0.51. The net moment changes by −0.003 and +0.002 μB per formula unit.", "The remaining notes are on the crystal's structure and ground state.", "The magnetic order is undecided, since the lowest states are too close to rank with confidence. DFT often gives a metal weak moments that the real one lacks, so this one's may not be real."]}, "run_times": {"this_property": ["r²SCAN relaxation in a fixed cell, 6 runs (36 atoms, 108 k-points, spin-polarised): from 7.1 min (3 steps) to 10 min (4 steps) on 16 vCPUs (Intel Xeon), summing to 51 min."]}}